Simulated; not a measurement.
{"formula": "Co3O4", "space_group": "Fd-3m", "property": "relaxed structure and formation energy", "method": {"name": "r²SCAN+U (U = 2.3 eV on Co)", "program": "dft", "known_error": "On oxides and halides with a U in our tests, it missed measured formation enthalpies by 0.03 eV per atom and volumes by 1% on average. Its competing phases and elements may have used any of our builds. Put on one zero, their energies agreed within 0.13 meV per atom in nine of ten, but about one magnetic run in fifty ended in another state."}, "notes": ["A learned potential took the relaxation's first steps, and DFT finished it. No distortion of lower symmetry was looked for, except any that an order of spins or orbitals brings, so the crystal may be unstable against one.", "The hull is built from a list of measured and predicted phases of these elements, in the same method. Most of those were relaxed by a learned potential and then loosely by DFT, which in a few left the potential's cell as it was.", "The energies of the metals with a U, and of O₂, F₂ and Cl₂, each have a shift that is fitted to measured formation enthalpies.", "A label such as Co1 counts that element's sites, in the structure's order.", "The formation energy is relative to Co's fitted energy and O₂'s fitted energy.", "Its gap is called direct or indirect in the zone of the magnetic cell, which is twice as large as the crystal's primitive cell and folds its bands.", "In our tests on oxides, the gap in r²SCAN with a U missed measured ones by 0.5 eV on average, and was about as often too wide as too narrow.", "r²SCAN+U can choose the wrong magnetic order, or give one to a crystal that really has none."], "caution": "Some of these results are doubtful; see the notes after them.", "values": {"formation_energy_eV_per_atom": -1.309, "energy_above_hull_meV_per_atom": 0, "band_gap_eV": 2.38, "gap_is_direct": false, "least_direct_gap_eV": 2.48, "density_g_per_cm3": 6.05, "volume_Å3_per_atom": 9.44, "magnetic_order": "antiferromagnetic", "kind_of_order_is_decided_in_this_method": true, "net_moment_μB_per_formula_unit": 0.0, "dimensions_of_bonding": 3, "is_polar": false, "nearest_neighbours_Å": {"Co–O": 1.92}, "neighbours": {"Co1": "4 O at 1.95 Å [CoO₄ tetrahedron]", "Co2": "6 O at 1.92 Å [CoO₆ octahedron, angles 83 to 97°]", "O": "4 Co (3 at 1.92 and 1 at 1.95 Å)"}, "shortest_distances_of_other_pairs_Å": {"Co–Co": 2.86}, "lowest_mixture_of_other_formulas": [{"formula": "Co2O3", "space_group": "R-3c", "share_of_atoms": 0.714, "formation_energy_eV_per_atom": -1.177, "structure_is_by_analogy": true}, {"formula": "CoO", "space_group": "P6_3mc", "share_of_atoms": 0.286, "formation_energy_eV_per_atom": -1.233, "structure_is_from": "the Materials Project"}], "energy_above_that_mixture_meV_per_atom": -116}, "measured": ["Measured at 301 K: a = 8.082 Å (Physics and Chemistry of Minerals 17, 168, 1990; COD 9005887). The relaxed volume is 0.1% larger. In the measured cell, the relaxed fractional coordinates put every atom within 0.02 Å of its measured place.", "The measured enthalpy of formation is about −1.347 eV per atom, taken here to be of the form with space group Fd-3m (quoted by de Rojas et al., ACS Applied Materials & Interfaces, 2021).", "The measured magnetic order is antiferromagnetic, at low temperature (quoted by Kuklin et al., Molecules, 2022).", "The measured ordered moment of its Co atoms is 3.26 μB, for Co²⁺ on the tetrahedral site, at 4.2 K, by neutron diffraction (quoted by Roy et al., arXiv:1308.5238, 2013).", "The measured Néel temperature is 30 K (quoted by Kuklin et al., Molecules, 2022).", "The measured Weiss temperature is −110 K (quoted by Melot et al., arXiv:0811.1386, 2008).", "The measured bulk modulus is 190.5 GPa, corrected for a porosity of 6.2%, at room temperature, by resonant ultrasound spectroscopy, on a polycrystal (quoted by Meena et al., Indian Journal of Pure & Applied Physics, 2018).", "The measured isotropic shear modulus is 83.7 GPa, corrected for a porosity of 6.2%, at room temperature, by resonant ultrasound spectroscopy, on a polycrystal (quoted by Meena et al., Indian Journal of Pure & Applied Physics, 2018). In a magnet, the spins and their domains can soften a measured modulus.", "The measured isotropic Young's modulus is 219 GPa, corrected for a porosity of 6.2%, at room temperature, by resonant ultrasound spectroscopy, on a polycrystal (quoted by Meena et al., Indian Journal of Pure & Applied Physics, 2018). In a magnet, the spins and their domains can soften a measured modulus.", "The measured isotropic Poisson's ratio is 0.308, corrected for a porosity of 6.2%, at room temperature, by resonant ultrasound spectroscopy, on a polycrystal (quoted by Meena et al., Indian Journal of Pure & Applied Physics, 2018).", "The measured heat capacity is 17.63 J/(K·mol of atoms), at 298 K (assessed by Robie and Hemingway, U.S. Geological Survey Bulletin 2131, 1995).", "The measured standard entropy is 15.61 J/(K·mol of atoms), at 298 K (assessed by Robie and Hemingway, U.S. Geological Survey Bulletin 2131, 1995).", "The measured highest Raman-active phonon that isn't an LO mode is about 690 cm⁻¹, at room temperature, by Raman scattering, on a polycrystal (Meena et al., Indian Journal of Pure & Applied Physics, 2018).", "A measured enthalpy of formation is usually for about 298 K, and from the elements in their standard states. It includes zero-point motion and the heat that the compound and its elements take up from 0 K, which a calculated formation energy leaves out.", "A real order can be non-collinear, or repeat over a longer distance than any of the few arrangements that are calculated.", "An ordered moment that is measured by neutrons includes the orbital part, and in an antiferromagnet is lowered by zero-point fluctuations of the spins, while a calculated one is the spin within a sphere.", "Measured: density 6.07 g/cm³ (cubic, 298 K).", "Measured: density 6.07 g/cm³ (288 to 298 K).", "Measured: density 6.073 g/cm³.", "Measured: formation enthalpy -910 kJ/mol (298 K).", "Measured: formation enthalpy -216.3 kcal/mol (spinel, 298 K).", "Measured: formation enthalpy -891 kJ/mol (298 K).", "Measured: volume 9.37 Å³/atom (diffraction).", "Measured: volume 9.43 Å³/atom (301 K, diffraction)."], "structure": {"origin_choice": 2, "cell": {"a": 8.085}, "sites": [["Co", "8a", 0.125, 0.125, 0.125], ["Co", "16d", 0.5, 0.5, 0.5], ["O", "32e", 0.2639, 0.2639, 0.2639]], "relaxed_in": "r²SCAN+U (U = 2.3 eV on Co)", "before_relaxation": {"source": "a measured one from the Crystallography Open Database", "space_group": "Fd-3m", "origin_choice": 2, "cell": {"a": 8.082}, "sites": [["Co", "8a", 0.125, 0.125, 0.125], ["Co", "16d", 0.5, 0.5, 0.5], ["O", "32e", 0.2627, 0.2627, 0.2627]]}}, "notes_on_the_results": {"notes": ["Through its 4 O, Co1 shares corners with 12 Co (Co–O–Co 121°). Through its 6 O, Co2 shares edges with 6 Co, and corners with 6 Co (Co–O–Co 121°).", "The CoO in the mixture lies 4 meV per atom below its usual form, which is in space group Fm-3m (COD 1533087).", "No other structure of this formula was found to lie lower.", "The relaxed crystal is itself among the listed phases, one from the Materials Project, and the Materials Project or the COD lists a sample in its space group.", "Occupations of the d shells' natural orbitals, out of 1 for each spin, with U = 2.3 eV on Co: Co1, majority 0.99 × 5 and minority 0.98 × 2, 0.11 × 3; Co2, 0.99 × 3, 0.34, 0.32 in both spins.", "The electrons with a U may settle in several states, and this is the lowest that a search found in this cell."]}, "run_times": {"relaxation_and_ground_state": ["r²SCAN+U single point, 21 runs (spin-polarised): from 4 s (14 atoms, 4×4×4 k-mesh) to 35 s (14 atoms, 6×6×6 k-mesh, light settings) on 4 vCPUs, summing to 4.7 min.", "r²SCAN+U single point (28 atoms, 256 k-points, spin-polarised): 17 s on 16 vCPUs (AMD EPYC).", "r²SCAN+U search for the lowest filling of the orbitals, 3 runs (spin-polarised, light settings): from 25 s (28 atoms, 16 k-points) to 3.7 min (14 atoms, 16 k-points) on 4 vCPUs, summing to 6.6 min.", "r²SCAN+U single point, 4 runs (14 atoms, 4×4×4 k-mesh): from 3 s (light settings) to 6.0 min (spin-polarised) on 4 vCPUs, summing to 12 min.", "r²SCAN+U relaxation (14 atoms, 4×4×4 k-mesh, spin-polarised, 5 steps): 12 s on 4 vCPUs (Intel Xeon).", "r²SCAN+U relaxation (28 atoms, 32 k-points, spin-polarised, 4 steps): 16 s on 16 vCPUs (AMD EPYC).", "r²SCAN+U single point with band energies, 3 runs (28 atoms, 256 k-points, spin-polarised): from 22 s (bands at 39 k-points) to 31 s (bands at 37 k-points) on 16 vCPUs (AMD EPYC), summing to 79 s.", "Together these used 2.1 vCPU-hours."]}}